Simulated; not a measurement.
{"formula": "BiGeTe3", "space_group": "P-31m", "property": "Seebeck coefficient against doping and temperature", "of": {"carriers": "holes"}, "method": {"name": "Boltzmann equation at a constant relaxation time, on HSE06's bands with spin–orbit coupling, as our own script fitted them to its levels and r²SCAN's", "program": "The DFT code and BoltzTraP2 26.3.1", "known_error": "In our tests on five undoped semimetals at 300 K, it had the wrong sign in two, and missed the measured coefficients by 8 to 79 μV/K, while it gave another, Fe₂VAl, a false gap of about 1 eV. In later tests with the DFT code on ScAs and WSi₂, whose bands overlap by over 1 eV, it had the right signs, and missed their small coefficients by up to 7 μV/K. In our tests on 16 doped crystals with gaps under 1 eV in r²SCAN, it missed 66 measured coefficients by 20 μV/K in the median, and nine in ten by under 70."}, "notes": ["BoltzTraP2 interpolated the bands from 108 k-points that symmetry leaves distinct, and misses further points near the edges by about 2 meV.", "The undoped values hang on the gap, and the coefficient above all on the assumption that electrons and holes have the same relaxation time.", "Each mass is that of one parabolic band with as many holes and the same conductivity or Seebeck coefficient. Those are of the holes alone, and count the undoped crystal's own among them.", "The values without an axis are for grains of all orientations side by side.", "While one sign of carrier conducts, the coefficient depends on how the relaxation time changes with energy, and not on its length. The second set of values has scattering in proportion to the density of states, which in doped crystals missed measurements by more, nearly always falling short, and sometimes had the wrong sign.", "Doping only moves the Fermi level in the static crystal's bands, which is crude at 10²¹ per cm³. Phonon drag and polarons are left out, and whether the crystal can be so doped or so heated isn't calculated.", "The remaining notes are on the crystal's structure and ground state.", "Without spin–orbit coupling, the gap in r²SCAN+rVV10 of a compound of Pb, Bi or Po can be far wider than the real one, as it is in PbTe and Bi₂Te₃.", "With spin–orbit coupling a gap in r²SCAN+rVV10 is usually too narrow, so it needn't be nearer the real one than the gap without."], "caution": "Some of these results are doubtful; see the notes after them.", "values": {"net_doping_per_cm3": [1e+18, 1e+19, 1e+20, 1e+21], "seebeck_coefficient_microvolt_per_K": {"300 K": [211, 158, 103, 36], "600 K": [-33, 239, 170, 64], "900 K": [-51, 90, 215, 87]}, "seebeck_coefficient_with_scattering_by_density_of_states_microvolt_per_K": {"300 K": [44, -10, 42, 3], "600 K": [-104, -46, 40, 12], "900 K": [-85, -90, 8, 23]}, "seebeck_coefficient_by_axis_microvolt_per_K": {"a": {"300 K": [187, 159, 111, 36], "600 K": [-82, 224, 178, 64], "900 K": [-87, 47, 219, 87]}, "c": {"300 K": [257, 156, 88, 35], "600 K": [175, 269, 154, 65], "900 K": [115, 228, 207, 88]}}, "conductivity_over_relaxation_time_1e18_per_ohm_m_s": {"300 K": [0.14, 0.81, 6.1, 50], "600 K": [0.48, 0.78, 6.0, 49], "900 K": [1.4, 1.4, 5.8, 46]}, "conductivity_over_relaxation_time_by_axis_1e18_per_ohm_m_s": {"a": {"300 K": [0.14, 0.72, 6.0, 54], "600 K": [0.58, 0.77, 6.0, 52], "900 K": [1.8, 1.6, 5.9, 49]}, "c": {"300 K": [0.14, 0.98, 6.2, 42], "600 K": [0.28, 0.79, 5.9, 41], "900 K": [0.76, 1.0, 5.4, 40]}}, "undoped_seebeck_coefficient_microvolt_per_K": {"300 K": -117, "600 K": -91, "900 K": -66}, "undoped_seebeck_coefficient_with_scattering_by_density_of_states_microvolt_per_K": {"300 K": -130, "600 K": -102, "900 K": -83}, "undoped_seebeck_coefficient_by_axis_microvolt_per_K": {"a": {"300 K": -160, "600 K": -129, "900 K": -99}, "c": {"300 K": 78, "600 K": 110, "900 K": 96}}, "undoped_conductivity_over_relaxation_time_1e18_per_ohm_m_s": {"300 K": 0.074, "600 K": 0.52, "900 K": 1.5}, "undoped_conductivity_over_relaxation_time_by_axis_1e18_per_ohm_m_s": {"a": {"300 K": 0.091, "600 K": 0.66, "900 K": 1.8}, "c": {"300 K": 0.04, "600 K": 0.25, "900 K": 0.75}}, "undoped_carriers_of_each_sign_per_cm3": {"300 K": 1.4e+17, "600 K": 1.7e+18, "900 K": 6.7e+18}, "fermi_level_below_the_valence_band_top_eV": {"300 K": [0.01, 0.08, 0.2, 0.48], "600 K": [-0.06, 0.02, 0.17, 0.47], "900 K": [-0.1, -0.05, 0.13, 0.45]}, "conductivity_mass_in_electron_masses": {"300 K": [0.22, 0.35, 0.46, 0.57], "600 K": [0.38, 0.41, 0.47, 0.58], "900 K": [0.46, 0.47, 0.5, 0.61]}, "seebeck_mass_in_electron_masses": {"300 K": [0.15, 0.31, 0.81, 1.2], "600 K": [0.46, 0.54, 0.8, 1.1], "900 K": [0.71, 0.73, 0.84, 1.0]}, "highest_power_factor_over_relaxation_time_1e10_W_per_m_K2_s": {"300 K": 6.6, "600 K": 20, "900 K": 38}, "doping_at_that_power_factor_per_cm3": {"300 K": 1e+20, "600 K": 9e+20, "900 K": 5e+20}, "seebeck_coefficient_at_that_power_factor_microvolt_per_K": {"300 K": 91, "600 K": 69, "900 K": 118}, "with_a_coefficient_of_at_least_100_microvolt_per_K": {"highest_power_factor_over_relaxation_time_1e10_W_per_m_K2_s": {"300 K": 6.5, "600 K": 20}, "doping_at_that_power_factor_per_cm3": {"300 K": 1e+20, "600 K": 3e+20}, "seebeck_coefficient_at_that_power_factor_microvolt_per_K": {"300 K": 102, "600 K": 108}}, "gap_of_these_bands_eV": 0.08}, "structure": {"cell": {"a": 7.359, "c": 7.258}, "sites": [["Bi", "2c", "1/3", "2/3", 0], ["Ge", "2e", 0, 0, 0.1661], ["Te", "6k", 0.3349, 0, 0.277]], "relaxed_in": "r²SCAN+rVV10", "starting_structure": "a calculated one, made by putting other elements into a structure from the Materials Project or the Crystallography Open Database and relaxing it with the learned potential PET-OMat"}, "ground_state": {"method": "r²SCAN+rVV10", "program": "dft", "energy_above_hull_meV_per_atom": 0, "magnetic_order": "none"}, "notes_on_the_results": {"notes": ["The bands are r²SCAN's, corrected by a fit to HSE06's own levels at 46 k-points. Near the edges the fit misses a point that is left out of it by about 14 meV, on average.", "The bands have a gap of 0.08 eV, against next to no gap or overlap in r²SCAN with spin–orbit coupling. A narrow gap or an overlap can change much with the method, and these results with it. HSE06 was made self-consistent on a thin k-mesh, which can widen a narrow gap by about 0.05 eV.", "Within 0.3 eV of their top, the valence bands have maxima at A (one valley). Valleys with a barrier of under 15 meV between them count as one.", "The undoped crystal's own electrons and holes change the coefficient by 10 μV/K or more up to 10¹⁸ per cm³ at 300 K, up to 10¹⁹ at 600 K and up to 10¹⁹ at 900 K, and the second set's often at heavier doping and lower temperature too. Those values, of which some even have their sign reversed, hang on the gap, and on giving electrons and holes the same relaxation time.", "The highest power factor is sought among the dopings of 10¹⁷ to 10²¹ per cm³ that give the coefficient the carriers' own sign, and leave the Fermi level within 0.5 eV of the gap. At 300 and 600 K its coefficient is under 100 μV/K in size, so the carriers' own conduction of heat would leave a poor thermoelectric."]}, "run_times": {"this_property": ["r²SCAN single point, 2 runs (10 atoms): 6 s (36 k-points) and 9 s (5×5×5 k-mesh) on 4 vCPUs (AMD EPYC).", "r²SCAN single point with band energies (10 atoms, 81 k-points, bands at 66 k-points): 9 s on 16 vCPUs (AMD EPYC).", "r²SCAN single point with band energies, 2 runs (10 atoms, 81 k-points): 10 s (bands at 22 k-points) and 10 s (bands at 21 k-points) on 4 vCPUs (AMD EPYC).", "r²SCAN+SOC single point with band energies, 6 runs (10 atoms, 4×4×4 k-mesh): from 12 s (bands at 4 k-points) to 34 s (bands at 49 k-points) on 16 vCPUs (AMD EPYC), summing to 2.1 min.", "Gaussian-process model of a hybrid's correction to the bands, 4 runs: 1 s each on 4 vCPUs (AMD EPYC), summing to 4 s.", "HSE06+SOC single point with band energies, 3 runs (10 atoms, 12 k-points, light settings): from 1.8 min (bands at 12 k-points) to 2.3 min (bands at 18 k-points) on 32 vCPUs (AMD EPYC), summing to 6.0 min.", "BoltzTraP2, band interpolation and Boltzmann transport (10 atoms, 7 bands, 108 irreducible k-points): 6 s on 4 vCPUs (AMD EPYC).", "BoltzTraP2, band interpolation and search for valleys (10 atoms, 7 bands, 108 irreducible k-points): 4 s on 4 vCPUs (AMD EPYC).", "Together these used 3.9 vCPU-hours."]}}